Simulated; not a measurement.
{"formula": "Li3As", "space_group": "P6_3/mmc", "property": "orbital make-up of the electronic states", "method": {"name": "r²SCAN, with Löwdin's projections of the states", "program": "our DFT code", "known_error": "In our tests on 61 crystals, our DFT code and VASP agreed within 0.05 eV on a centre and 1 point on a share nine times in ten, but another choice of orbitals often changes a share by 10 to 60% of itself, and typically moves a centre by 0.1 eV, or by 0.3 for an early metal's d and 0.7 for a metal's p."}, "notes": ["Our DFT code projects the states on free atoms' orbitals, made orthogonal by Löwdin's method, and our own script averages over energy, so counts and shares are approximate.", "A shell's centre is the mean energy of the middle 80% of its filled states, over all its element's atoms, and its marks are the means around their 10% and 90% points. Its count includes its share of the bonds, so a formally empty shell has one too.", "Energies are from the valence-band top, and states are counted down to −17 eV. A shell may have gaps between its marks, so its centre is a mean and needn't be a level. Weight in a distant band can pull a mark far out, and the centre too.", "The shares of the highest filled and the lowest empty state are means over any states that are degenerate with them. Those within 0.3 eV can differ, since a flatter band nearby can outweigh that state."], "caution": "Some of these results are doubtful; see the notes after them.", "structure": {"cell": {"a": 4.353, "c": 7.772}, "sites": [["Li", "2b", 0, 0, 0.25], ["Li", "4f", "1/3", "2/3", 0.5848], ["As", "2c", "1/3", "2/3", 0.25]], "relaxed_in": "r²SCAN", "starting_structure": "a measured one from the Crystallography Open Database"}, "values": {"filled_shells": {"As 4s": {"electrons_per_atom": 1.7, "centre_eV": -9.79, "lower_mark_eV": -10.0, "upper_mark_eV": -8.9}, "As 4p": {"electrons_per_atom": 4.9, "centre_eV": -1.67, "lower_mark_eV": -2.8, "upper_mark_eV": -0.7}}, "shares_within_0.3_eV_of_the_valence_band_top_percent": {"As 4p": 96, "the rest": 4}, "shares_within_0.3_eV_of_the_conduction_band_bottom_percent": {"As 4p": 3, "the rest": 97}, "shares_of_the_highest_filled_state_percent": {"As 4p": 97, "the rest": 3}, "shares_of_the_lowest_empty_state_percent": {"the rest": 100}}, "ground_state": {"method": "r²SCAN", "program": "our DFT code", "energy_above_hull_meV_per_atom": 0, "magnetic_order": "none"}, "notes_on_the_results": {"notes": ["The rest of the states lies in shells that aren't named, such as most elements' outer s, or in no orbital, as between the atoms. At the conduction-band bottom it is so large that the named shells are a poor description. Most metals' empty p shells aren't projected on, so their neighbours' counts and shares take in part of that weight.", "The remaining notes are on the crystal's structure and ground state.", "Learned potentials relaxed some other structures of this formula and put them higher, and DFT didn't calculate them, so one may still be lower.", "At its size, the gap in r²SCAN is typically 20 to 40% too narrow, by our tests, and can be under half the real one."]}, "run_times": {"this_property": ["Our DFT code, r²SCAN single point with density of states (8 atoms, 196 k-points, 1,575-point k-mesh for the density of states): 8 s on 4 vCPUs (AMD EPYC)."]}}